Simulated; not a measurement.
{"formula": "ThV2O7·2H2O", "space_group": "P-1", "property": "electric field gradients and quadrupole couplings", "method": {"name": "r²SCAN", "program": "dft", "known_error": "In our tests on 74 crystals, 83 quadrupole couplings of various elements lay typically 10% from the measured ones, and within 25% four times in five, though small ones can be far off."}, "notes": ["The gradients are for atoms at rest. Vzz is the tensor's principal value of largest size. A coupling is the size of eQVzz/h, for the isotope's tabulated quadrupole moment Q (Stone, IAEA, INDC(NDS)-0833, 2021). A site's number counts its element's sites in the structure's order.", "Spin–orbit coupling is left out, which can move the gradients at and beside Th. In our tests it moved some heavy elements' by next to nothing, and Bi's in Bi₂Se₃ by over half.", "We haven't compared a gradient at Th with measurement, so the known error doesn't cover it.", "Our tests had no ²H. Where water or a CH₃, NH₃ or NH₄ group turns, a measured coupling is an average, and can be far smaller.", "The remaining notes are on the crystal's structure and ground state.", "In our tests on thirteen oxides of pentavalent V, the gap in r²SCAN was from 13% narrower than the measured one to 30% wider, and more often wider."], "caution": "Some of these results are doubtful; see the notes after them.", "structure": {"cell": {"a": 7.037, "b": 7.413, "c": 7.7, "alpha": 77.89, "beta": 74.78, "gamma": 85.45}, "sites": [["Th", "2i", 0.1451, 0.2551, 0.4153], ["V", "2i", 0.2277, 0.7926, 0.2071], ["V", "2i", 0.2925, 0.8371, 0.756], ["O", "2i", 0.1107, 0.5964, 0.3394], ["O", "2i", 0.1206, 0.9524, 0.3399], ["O", "2i", 0.1561, 0.702, 0.6846], ["O", "2i", 0.1681, 0.8438, 0.9912], ["O", "2i", 0.2013, 0.3169, 0.0656], ["O", "2i", 0.2936, 0.0445, 0.6225], ["O", "2i", 0.3135, 0.3964, 0.5915], ["O", "2i", 0.4664, 0.7733, 0.1785], ["O", "2i", 0.4773, 0.2515, 0.2587], ["H", "2i", 0.0972, 0.2866, 0.0164], ["H", "2i", 0.2694, 0.5141, 0.6314], ["H", "2i", 0.327, 0.284, 0.9854], ["H", "2i", 0.401, 0.3294, 0.6648]], "relaxed_in": "r²SCAN", "starting_structure": "a measured one from the Crystallography Open Database"}, "values": {"sites": {"Th": {"Vzz_1e21_V_per_m2": -26.5, "asymmetry": 0.69, "isotope": "229Th", "quadrupole_coupling_size_MHz": 1996, "highest_NQR_line_MHz": 556}, "V1": {"Vzz_1e21_V_per_m2": -3.7, "asymmetry": 0.68, "Vzz_axis": "at 15° to its shortest bond (to O)", "isotope": "51V", "quadrupole_coupling_size_MHz": 4.65, "highest_NQR_line_MHz": 0.948}, "V2": {"Vzz_1e21_V_per_m2": 2.58, "asymmetry": 0.89, "Vzz_axis": "at 87° to its shortest bond (to O)", "isotope": "51V", "quadrupole_coupling_size_MHz": 3.25, "highest_NQR_line_MHz": 0.637}, "O1": {"Vzz_1e21_V_per_m2": -2.85, "asymmetry": 0.47, "isotope": "17O", "quadrupole_coupling_size_MHz": 1.76, "highest_NQR_line_MHz": 0.509}, "O2": {"Vzz_1e21_V_per_m2": -3.08, "asymmetry": 0.51, "isotope": "17O", "quadrupole_coupling_size_MHz": 1.91, "highest_NQR_line_MHz": 0.547}, "O3": {"Vzz_1e21_V_per_m2": 2.2, "asymmetry": 0.81, "isotope": "17O", "quadrupole_coupling_size_MHz": 1.36, "highest_NQR_line_MHz": 0.372}, "O4": {"Vzz_1e21_V_per_m2": 3.57, "asymmetry": 0.2, "isotope": "17O", "quadrupole_coupling_size_MHz": 2.21, "highest_NQR_line_MHz": 0.657}, "O5": {"Vzz_1e21_V_per_m2": -14.1, "asymmetry": 0.75, "isotope": "17O", "quadrupole_coupling_size_MHz": 8.74, "highest_NQR_line_MHz": 2.41}, "O6": {"Vzz_1e21_V_per_m2": -2.44, "asymmetry": 0.76, "isotope": "17O", "quadrupole_coupling_size_MHz": 1.51, "highest_NQR_line_MHz": 0.416}, "O7": {"Vzz_1e21_V_per_m2": -13.3, "asymmetry": 0.67, "isotope": "17O", "quadrupole_coupling_size_MHz": 8.26, "highest_NQR_line_MHz": 2.31}, "O8": {"Vzz_1e21_V_per_m2": -1.35, "asymmetry": 0.88, "isotope": "17O", "quadrupole_coupling_size_MHz": 0.834, "highest_NQR_line_MHz": 0.225}, "O9": {"Vzz_1e21_V_per_m2": 2.21, "asymmetry": 0.72, "isotope": "17O", "quadrupole_coupling_size_MHz": 1.37, "highest_NQR_line_MHz": 0.379}, "H1": {"Vzz_1e21_V_per_m2": 4.06, "asymmetry": 0.12, "isotope": "2H", "quadrupole_coupling_size_MHz": 0.281, "highest_NQR_line_MHz": 0.219}, "H2": {"Vzz_1e21_V_per_m2": 3.15, "asymmetry": 0.16, "isotope": "2H", "quadrupole_coupling_size_MHz": 0.218, "highest_NQR_line_MHz": 0.172}, "H3": {"Vzz_1e21_V_per_m2": 3.33, "asymmetry": 0.13, "isotope": "2H", "quadrupole_coupling_size_MHz": 0.23, "highest_NQR_line_MHz": 0.18}, "H4": {"Vzz_1e21_V_per_m2": 3.43, "asymmetry": 0.12, "isotope": "2H", "quadrupole_coupling_size_MHz": 0.237, "highest_NQR_line_MHz": 0.185}}}, "ground_state": {"method": "r²SCAN", "program": "dft", "energy_above_hull_meV_per_atom": 0, "magnetic_order": "none"}, "notes_on_the_results": {"notes": ["By Löwdin's projections, V1's d orbitals hold 3.26 electrons, and dxy + dx²−y² − (dxz + dyz)/2 − dz² is −0.15, with z along the axis of Vzz; V2's d orbitals hold 3.25 electrons, and dxy + dx²−y² − (dxz + dyz)/2 − dz² is +0.10, with z along the axis of Vzz. These counts move charge from anions to cations, so they compare only between sites with like neighbours, and to about 0.03 electron. A positive imbalance makes Vzz more positive, but uneven p orbitals, which aren't counted, often outweigh it.", "Where the asymmetry is near 1, Vzz's sign and axis say little."]}, "run_times": {"this_property": ["r²SCAN single point with electric field gradients (32 atoms, 112 k-points): 17 s on 16 vCPUs (AMD EPYC).", "r²SCAN single point (32 atoms, 112 k-points): 30 s on 16 vCPUs (AMD EPYC).", "Together these used 13 vCPU-minutes."]}}